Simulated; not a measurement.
{"formula": "Ag6ZnF8", "space_group": "R-3", "property": "spin–orbit splittings at the band edges", "method": {"name": "r²SCAN with spin–orbit coupling", "program": "dft", "known_error": "In our tests on 11 semiconductors with no atom heavier than tellurium, r²SCAN's split-off energies were typically 5% under the measured ones (in Carrier and Wei, arXiv:cond-mat/0403409), while its gaps are usually too narrow, and its spin splittings have had only one test against measurement (Sakano et al., arXiv:1205.3005)."}, "notes": ["The bands, and so the gap, were made self-consistent with spin–orbit coupling, with no atom moved.", "The crystal has an inversion, which with time reversal keeps every level twofold, so no band's spins are split.", "Coordinates of k are in the reciprocal axes of the conventional cell.", "The remaining notes are on the crystal's structure and ground state.", "r²SCAN puts Cu's and Ag's filled d levels too high, so such a compound's gap is typically 1 to 2 eV too narrow, and can close."], "structure": {"cell": {"a": 7.089, "c": 14.156}, "sites": [["Ag", "18f", 0.0051, 0.4203, 0.0924], ["Zn", "3a", 0, 0, 0], ["F", "6c", 0, 0, 0.3476], ["F", "18f", 0.027, 0.2453, 0.9175]], "relaxed_in": "r²SCAN", "starting_structure": "a calculated one from the Alexandria database"}, "values": {"r²SCAN_gap_without_the_coupling_eV": 0.89, "r²SCAN_gap_with_the_coupling_eV": 0.81, "valence_top_at": "near k = (0, 0, 0.6)", "conduction_bottom_at": "Γ", "valence_spin_splitting_meV": 0, "valence_spin_splitting_coefficient_α_eV_Å": 0, "conduction_spin_splitting_meV": 0, "conduction_spin_splitting_coefficient_α_eV_Å": 0}, "ground_state": {"method": "r²SCAN", "program": "dft", "energy_above_hull_meV_per_atom": 16, "magnetic_order": "none"}, "notes_on_the_results": {"notes": ["Without the coupling, neither edge is a threefold level that lies clear of the other bands, so no split-off energy is given."]}, "run_times": {"this_property": ["r²SCAN+SOC single point with band energies (15 atoms, 80 k-points, with a search for the band edges over many further k-points): 16 s on 16 vCPUs (AMD EPYC)."]}}